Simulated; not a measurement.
{"formula": "LaCuOS", "space_group": "P4/nmm", "property": "relaxed structure and ground state", "method": {"name": "BEEF-vdW", "program": "VASP 6.6.1", "in_general": "The crystal is relaxed with density functional theory in VASP, a plane-wave PAW code, using BEEF-vdW, a nonlocal van der Waals functional that was trained on molecules, solids and surfaces, with spin. DFT starts from a learned potential's guess (PET-MAD or PET-OMat) where that lies near the starting structure, and from the starting structure too where the guess goes far. A few collinear magnetic orders are tried wherever a moment survives, and the relaxation keeps the starting symmetry unless such an order lowers it. All this is at 0 K, for perfectly ordered crystals, without zero-point energy, spin–orbit coupling or a Hubbard U. VASP gives the energies, forces and stresses, and our own optimiser moves the atoms and the cell, with the stress corrected for the finite cutoff."}, "structure": {"origin_choice": 2, "cell": {"a": 4.023, "c": 8.599}, "sites": [["La", "2c", 0.25, 0.25, 0.3527], ["Cu", "2a", 0.75, 0.25, 0], ["O", "2b", 0.75, 0.25, 0.5], ["S", "2c", 0.25, 0.25, 0.8376]], "relaxed_in": "BEEF-vdW", "starting_structure": "a measured one from the Crystallography Open Database", "before_relaxation": {"space_group": "P4/nmm", "origin_choice": 2, "cell": {"a": 3.996, "c": 8.517}, "sites": [["La", "2c", 0.25, 0.25, 0.3522], ["Cu", "2a", 0.75, 0.25, 0], ["O", "2b", 0.75, 0.25, 0.5], ["S", "2c", 0.25, 0.25, 0.839]]}}, "values": {"volume_Å3_per_atom": 17.39, "density_g_per_cm3": 5.98, "formation_energy_eV_per_atom": -2.073, "band_gap_eV": 1.76, "least_direct_gap_eV": 1.76, "magnetic_order": "none"}, "measured": ["Measured at an unlisted temperature: a = 3.996 Å and c = 8.517 Å (Ueda and Hosono, Thin Solid Films 411, 115, 2002; COD 1532334). The relaxed volume is 2.3% larger. In the measured cell, the relaxed fractional coordinates put every atom within 0.02 Å of its measured place."], "notes_on_the_results": {"notes": ["Relaxed LaCuOS: space group P4/nmm, 8 atoms in the primitive cell, 17.39 Å³ per atom, 5.98 g/cm³", "Neighbours: La has 4 O at 2.38 Å and 4 S at 3.28 Å. Cu has 4 S at 2.45 Å and 4 Cu at 2.84 Å [CuS₄ tetrahedron]. O has 4 La at 2.38 Å. S has 4 Cu at 2.45 Å and 4 La at 3.28 Å. The shortest La–Cu distance is 3.64 Å and La–La 3.81 Å.", "Formation energy: −2.073 eV per atom, from double hcp La (space group P6_3/mmc), fcc Cu (space group Fm-3m), O₂ molecules and orthorhombic S₈ (space group Fddd).", "Magnetism: no moments survive from a start with parallel spins.", "Band gap (BEEF-vdW): 1.76 eV, direct, at Γ."]}, "run_times": {"this_calculation": ["VASP, BEEF-vdW single point, 2 runs (8 atoms): 46 s (144 k-points) and 49 s (75 k-points, spin-polarised, light settings) on 16 vCPUs.", "The learned potential PET-OMat, finite-difference Hessian to precondition DFT's relaxation (8 atoms): 10 s on 4 vCPUs (AMD EPYC).", "VASP, BEEF-vdW relaxation (8 atoms, 75 k-points, 3 steps): 85 s on 16 vCPUs (Intel Xeon).", "VASP, BEEF-vdW single point with band energies (8 atoms, 64 k-points, bands at 66 k-points): 82 s on 16 vCPUs (Intel Xeon).", "Together these used 71 vCPU-minutes."]}}